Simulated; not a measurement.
{"formula": "Cu3Ag", "space_group": "P4/mmm", "property": "electric field gradients and quadrupole couplings", "method": {"name": "r²SCAN", "program": "dft", "known_error": "In our tests on 74 crystals, 83 quadrupole couplings of various elements lay typically 10% from the measured ones, and within 25% four times in five, though small ones can be far off."}, "caution": "Some of these results are doubtful; see the notes after them.", "structure": {"cell": {"a": 2.725, "c": 13.942}, "sites": [["Cu", "1a", 0, 0, 0], ["Cu", "1b", 0, 0, 0.5], ["Cu", "2g", 0, 0, 0.2248], ["Cu", "2h", 0.5, 0.5, 0.1124], ["Ag", "2h", 0.5, 0.5, 0.3627]], "relaxed_in": "r²SCAN", "starting_structure": "a calculated one from the Open Quantum Materials Database"}, "values": {"sites": null}, "ground_state": {"method": "r²SCAN", "program": "dft", "energy_above_hull_meV_per_atom": 80, "magnetic_order": "none"}, "notes_on_the_results": {"notes": ["The gradients are for atoms at rest. Vzz is the tensor's principal value of largest size, in 10²¹ V/m², and η its asymmetry. C_Q is the size of eQVzz/h, for ⁶³Cu, which has spin 3/2 and Q = −220 mb (Stone, IAEA, INDC(NDS)-0833, 2021). A site's number counts its element's sites in the structure's order. None is given as a value, since a gradient at Cu didn't settle.", "At Cu1, Vzz = +0.005 along c and η = 0, so ⁶³Cu has C_Q = 0.027 MHz and its NQR line at 0.014 MHz. A coarser mesh of k-points changes it by 369%.", "At Cu2, Vzz = −0.56 along c and η = 0, so ⁶³Cu has C_Q = 2.99 MHz and its NQR line at 1.49 MHz. A coarser mesh of k-points changes it by 21%.", "The gradient at Cu3 didn't settle, since its Vzz of about −0.06 changes by 0.08 on a coarser mesh of k-points.", "The gradient at Cu4 didn't settle, since its Vzz of about +0.16 changes by 0.04 on a coarser mesh of k-points.", "By Löwdin's projections, Cu1's d orbitals hold 9.81 electrons, and dxy + dx²−y² − (dxz + dyz)/2 − dz² is 0.00, with z along the axis of Vzz; Cu2's d orbitals hold 9.84 electrons, and dxy + dx²−y² − (dxz + dyz)/2 − dz² is 0.00, with z along the axis of Vzz. These counts move charge from anions to cations, so they compare only between sites with like neighbours, and to about 0.03 electron. A positive imbalance makes Vzz more positive, but uneven p orbitals, which aren't counted, often outweigh it.", "Vzz at other sites: Ag +0.78.", "At another element's site that isn't called unsure, a coarser mesh of k-points may change the gradient by up to a quarter, or by 0.04 × 10²¹ V/m² where it is small.", "The remaining notes are on the crystal's structure and ground state.", "Another structure of this formula, one from OQMD in space group P4/nmm, lies 22 meV per atom below the crystal."]}, "run_times": {"this_property": ["r²SCAN single point with electric field gradients (8 atoms, 3,600 k-points): 23 s on 16 vCPUs (AMD EPYC).", "r²SCAN single point with electric field gradients (8 atoms, 1,734 k-points): 30 s on 4 vCPUs (AMD EPYC).", "r²SCAN single point (8 atoms, 900 k-points): 32 s on 4 vCPUs (AMD EPYC).", "Together these used 10 vCPU-minutes."]}}